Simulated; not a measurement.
{"formula": "SrCd2Sb2", "space_group": "P-3m1", "property": "relaxed structure and ground state", "method": {"name": "optB88-vdW", "program": "VASP 6.6.1", "in_general": "The crystal is relaxed with density functional theory in VASP, a plane-wave PAW code, using optB88-vdW, a nonlocal van der Waals functional, with spin. DFT starts from a learned potential's guess (PET-MAD or PET-OMat) where that lies near the starting structure, and from the starting structure too where the guess goes far. A few collinear magnetic orders are tried wherever a moment survives, and the relaxation keeps the starting symmetry unless such an order lowers it. All this is at 0 K, for perfectly ordered crystals, without zero-point energy, spin–orbit coupling or a Hubbard U. VASP gives the energies, forces and stresses, and our own optimiser moves the atoms and the cell, with the stress corrected for the finite cutoff."}, "structure": {"cell": {"a": 4.773, "c": 7.828}, "sites": [["Sr", "1a", 0, 0, 0], ["Cd", "2d", "1/3", "2/3", 0.3677], ["Sb", "2d", "1/3", "2/3", 0.7524]], "relaxed_in": "optB88-vdW", "starting_structure": "a measured one from the Crystallography Open Database", "before_relaxation": {"space_group": "P-3m1", "cell": {"a": 4.709, "c": 7.822}, "sites": [["Sr", "1a", 0, 0, 0], ["Cd", "2d", "1/3", "2/3", 0.3692], ["Sb", "2d", "1/3", "2/3", 0.7492]]}}, "values": {"volume_Å3_per_atom": 30.9, "density_g_per_cm3": 5.98, "formation_energy_eV_per_atom": -0.542, "band_gap_eV": 0.0, "magnetic_order": "none"}, "measured": ["Measured at an unlisted temperature: a = 4.709 Å and c = 7.822 Å (Zeitschrift für Naturforschung B 33, 382, 1978; COD 7221362). The relaxed volume is 2.8% larger. In the measured cell, the relaxed fractional coordinates put every atom within 0.03 Å of its measured place."], "notes_on_the_results": {"notes": ["Relaxed SrCd₂Sb₂: space group P-3m1, 5 atoms in the primitive cell, 30.90 Å³ per atom, 5.98 g/cm³", "Neighbours: Sr has 6 Sb at 3.37 Å and 6 Cd at 3.99 Å. Cd has 4 Sb (3 at 2.91 and 1 at 3.01 Å), 3 Cd at 3.45 Å and 3 Sr at 3.99 Å. Sb has 4 Cd (3 at 2.91 and 1 at 3.01 Å) and 3 Sr at 3.37 Å.", "Formation energy: −0.542 eV per atom, from fcc Sr (space group Fm-3m), hcp Cd (space group P6_3/mmc) and rhombohedral Sb (space group R-3m).", "Magnetism: no moments. No lower state came from starting with parallel spins.", "Band gap (optB88-vdW): none, as the valence and conduction bands overlap, by at least 0.10 eV. The density of states at the Fermi level, averaged over about 0.1 eV, is 0.02 per eV per atom."]}, "run_times": {"this_calculation": ["VASP, optB88-vdW single point, 4 runs (5 atoms): from 27 s (196 k-points, light settings) to 2.9 min (375 k-points) on 16 vCPUs (AMD EPYC), summing to 6.5 min.", "The learned potential PET-OMat, finite-difference Hessian to precondition DFT's relaxation, 2 runs (5 atoms): 8 to 10 s each on 4 vCPUs (AMD EPYC).", "VASP, optB88-vdW relaxation, 2 runs (5 atoms): 78 s (75 k-points, 4 steps) and 95 s (196 k-points, 3 steps) on 16 vCPUs (AMD EPYC).", "VASP, optB88-vdW single point with band energies (5 atoms, 320 k-points, bands at 483 k-points): 4.0 min on 16 vCPUs (Intel Xeon).", "Together these used 3.6 vCPU-hours."]}}